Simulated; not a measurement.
{"formula": "La2Ni3PdP4", "space_group": "P-4m2", "property": "Bader charges", "method": {"name": "r²SCAN, with Bader's analysis of the density", "program": "our DFT code", "known_error": "In our tests on over 100 crystals, our DFT code's and VASP's mean charges of an element differed by 0.01 e in the median, and by about 0.3 e at most, in perchlorates, where our DFT code's match a calculation with all the electrons."}, "notes": ["Sites are numbered by element in the order of the structure's list, and are given only where an element's atoms differ by 0.05 e or more.", "A Bader charge is not an oxidation state: in a salt it's usually smaller, and in an alloy it also counts how the atoms share the space.", "Our own script averages the atoms' charges, and gives any maximum of the density on a bond between two like atoms of a non-metal or metalloid to those atoms.", "Electrons between the atoms, as in an electride, count as an atom's unless the density has a maximum there."], "values": {"mean_charges_e": {"La": 1.59, "Ni": -0.01, "Pd": -0.33, "P": -0.71}, "charges_of_unlike_sites_e": {"Ni1": 0.05, "Ni2": -0.04, "P1": -0.61, "P2": -0.61, "P3": -0.8}, "mean_basin_volumes_Å3": {"La": 19.3, "Ni": 12.2, "Pd": 16.6, "P": 17.2}}, "structure": {"cell": {"a": 4.158, "c": 9.287}, "sites": [["La", "2g", 0, 0.5, 0.2568], ["Ni", "1a", 0, 0, 0], ["Ni", "2g", 0, 0.5, 0.6068], ["Pd", "1b", 0.5, 0.5, 0], ["P", "1c", 0.5, 0.5, 0.5], ["P", "1d", 0, 0, 0.5], ["P", "2g", 0, 0.5, 0.8623]], "relaxed_in": "r²SCAN", "starting_structure": "a calculated one from the Alexandria database"}, "ground_state": {"method": "r²SCAN", "program": "our DFT code", "energy_above_hull_meV_per_atom": 20, "magnetic_order": "none"}, "run_times": {"this_property": ["Our DFT code, r²SCAN single point with Bader charges (10 atoms, 576 k-points): 51 s on 4 vCPUs (AMD EPYC)."]}}